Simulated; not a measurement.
{"formula": "Li2AuGe", "space_group": "F-43m", "property": "surface energy and work function", "of": {"face": "(1 0 0)", "terminations": ["LiGe, with LiAu at 1.54 Å beneath it as cut", "LiAu, with LiGe at 1.54 Å beneath it as cut"]}, "method": {"name": "r²SCAN on a slab", "program": "dft", "known_error": "In our r²SCAN tests, work functions were 0.2 eV too low on average and up to 0.7 (37 faces of 16 crystals), and five elements' mean surface energies within 21% of measurement; compounds' are untested."}, "notes": ["The surface stress is rough: in our test on one face of a metal, it went from 0.8 to 1.9 N/m with the mesh and the thickness.", "The cut breaks 21.0 Li–Au (2.67 to 3.09 Å), 10.5 Au–Ge (2.67 Å), 10.5 Li–Ge (2.67 Å) and 10.5 Li–Li (2.67 Å) bonds per nm², besides 10.5 Li–Ge (3.09 Å) contacts, for the two new faces together.", "The slab's two sides differ, so its energy and stress are their means, and any pair of numbers is in the order of the terminations.", "The slab is bare and stoichiometric. A learned potential (PET-OMat) chose its cut and starting positions, from which r²SCAN relaxed it, with its middle held. A reconstruction may have been missed, and no other thickness was tried.", "The values leave out spin–orbit coupling."], "structure": {"cell": {"a": 6.176}, "sites": [["Li", "4a", 0, 0, 0], ["Li", "4c", 0.25, 0.25, 0.25], ["Au", "4b", 0.5, 0.5, 0.5], ["Ge", "4d", 0.75, 0.75, 0.75]], "relaxed_in": "r²SCAN", "starting_structure": "a measured one from the Crystallography Open Database", "slab": {"atoms": 20, "thickness_A": 15.4, "surface_cell": {"a": 4.37, "b": 4.37, "gamma": 90.0}}}, "values": {"mean_surface_energy_J_per_m2": 0.98, "work_function_eV": [3.75, 3.24], "mean_tensile_surface_stress_averaged_over_directions_N_per_m": 0.6, "outer_atoms_move_out_from_slab_middle_A": [{"Li": 0.28, "Ge": -0.08}, {"Li": 0.25, "Au": -0.24}]}, "ground_state": {"method": "r²SCAN", "program": "dft", "energy_above_hull_meV_per_atom": 0, "magnetic_order": "none"}, "notes_on_the_results": {"notes": ["Another cut of this face gives 0.98 J/m²."]}, "run_times": {"this_property": ["The learned potential PET-OMat, first guess at the structure, which DFT may not use (4 atoms): 9 s on 4 vCPUs (AMD EPYC).", "The learned potential PET-OMat, screening and relaxations of candidate slabs, 3 runs (at most 112 atoms): from 21 s (1 face) to 2.0 min (8 faces) on 16 vCPUs, summing to 3.3 min.", "r²SCAN relaxation in a fixed cell, 4 runs (cell with vacuum): from 14 s (16 atoms, 81 k-points, 5 steps) to 37 s (40 atoms, 36 k-points, 4 steps) on 16 vCPUs (AMD EPYC), summing to 1.8 min.", "r²SCAN single point, 5 runs: from 25 s (16 atoms, 169 k-points, cell with vacuum) to 66 s (4 atoms, 3,510 k-points) on 4 vCPUs (AMD EPYC), summing to 3.6 min.", "r²SCAN single point, 3 runs (cell with vacuum): from 25 s (20 atoms, 169 k-points) to 35 s (40 atoms, 81 k-points) on 16 vCPUs (AMD EPYC), summing to 90 s.", "Together these used 2.0 vCPU-hours.", "These runs were for 4 cuts of its faces together."]}}